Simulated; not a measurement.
{"material": "amorphous Al₅₃Si₃₉B₈ oxynitride with 34% N", "nominal_atomic_percent": {"Al": 21.64, "B": 3.27, "N": 20.12, "O": 39.05, "Si": 15.93}, "how_its_cells_were_made": "The learned potential PET-MAD-S 1.6 cooled 6 melts of about 98 atoms (starting temperature 3700 to 4400 K) at 100 to 120 K/ps, with its pressure corrected to DFT's, to 45% of their starting temperature, and then to 300 K in a few ps. VASP, in r²SCAN+rVV10 without spin, then relaxed each glass's atoms and volume at 0 K. Springs kept the hot anions from pairing. So fast a quench leaves more disorder than a real glass has, and the composition may really crystallise or unmix.", "cell": "Number 5 of 6. One cell's values scatter about the glass's.", "atoms_in_the_cell": {"Al": 22, "B": 3, "N": 19, "O": 39, "Si": 15}, "structure": {"method": "A learned potential's quench, last relaxed in r²SCAN+rVV10 by our DFT code.", "cubic_cell_side_angstrom": 10.293, "positions_angstrom": {"Al": [[9.69, 5.12, 1.19], [7.82, 8.13, 5.53], [5.69, 2.53, 5.74], [7.35, 1.59, 9.42], [2.55, 8.35, 4.55], [6.35, 1.13, 3.15], [1.55, 10.26, 9.53], [9.2, 9.56, 7.84], [5.84, 9.13, 1.71], [3.54, 5.77, 5.97], [1.37, 5.13, 8.31], [8.01, 8.43, 10.01], [6.8, 5.28, 6.02], [0.49, 2.01, 7.7], [0.32, 4.38, 5.9], [5.18, 9.68, 5.76], [4.28, 1.0, 0.43], [1.12, 4.18, 2.94], [2.72, 8.54, 1.04], [4.86, 4.02, 0.36], [3.44, 0.25, 3.3], [8.67, 6.15, 7.9]], "B": [[8.19, 2.82, 6.83], [1.92, 2.32, 4.86], [5.8, 5.4, 8.15]], "N": [[6.05, 8.37, 10.12], [3.61, 2.68, 0.42], [0.95, 8.63, 0.41], [5.16, 5.47, 6.89], [0.74, 2.99, 9.32], [8.57, 2.14, 0.41], [9.24, 7.73, 8.78], [6.9, 2.88, 2.73], [9.12, 9.32, 6.02], [1.09, 3.38, 4.52], [7.84, 10.01, 9.09], [0.84, 0.88, 0.83], [3.74, 7.06, 1.01], [2.25, 9.28, 2.63], [9.92, 9.71, 3.16], [5.04, 4.85, 2.0], [8.43, 7.59, 3.87], [4.92, 0.44, 2.09], [3.86, 6.55, 4.04]], "O": [[0.2, 3.53, 1.56], [0.04, 0.5, 8.4], [3.87, 10.29, 6.77], [5.88, 7.64, 2.54], [10.05, 5.14, 7.58], [6.33, 3.07, 0.02], [0.23, 5.87, 10.19], [4.04, 7.73, 8.63], [5.58, 0.74, 9.44], [0.68, 7.54, 4.53], [5.23, 5.59, 9.51], [7.83, 6.67, 6.45], [9.57, 2.84, 6.64], [6.07, 8.11, 5.12], [1.6, 6.92, 8.55], [6.11, 9.26, 7.26], [8.03, 4.81, 1.12], [7.6, 2.09, 7.77], [2.96, 7.51, 6.28], [1.99, 5.01, 6.52], [9.45, 5.33, 5.03], [2.4, 5.05, 2.24], [3.24, 9.92, 0.03], [2.84, 4.44, 8.96], [1.52, 9.68, 5.24], [1.87, 9.29, 8.08], [6.41, 5.58, 4.21], [7.27, 9.91, 2.61], [8.6, 8.14, 1.28], [10.28, 5.74, 2.71], [4.49, 2.49, 6.97], [6.01, 0.93, 4.95], [4.99, 3.51, 4.5], [2.82, 1.64, 4.12], [1.87, 1.96, 6.35], [7.29, 3.5, 5.96], [7.18, 5.18, 8.23], [4.07, 9.34, 4.42], [2.61, 1.52, 8.6]], "Si": [[5.85, 4.14, 3.29], [0.78, 9.82, 1.88], [2.48, 2.98, 9.54], [5.54, 7.06, 3.97], [0.07, 9.2, 4.83], [2.68, 8.0, 7.8], [7.54, 3.26, 1.16], [3.73, 5.89, 2.34], [9.73, 6.53, 4.03], [4.76, 7.14, 9.96], [6.2, 9.63, 8.81], [3.31, 1.42, 7.09], [8.53, 8.82, 2.73], [0.4, 7.41, 9.67], [10.26, 2.27, 0.45]]}}, "density": {"method": "The volume that VASP's r²SCAN+rVV10 gave after the learned potential's quench.", "known_error": "It was 4% from the measured density (root mean square) in 45 oxide glasses and dense films.", "g_per_cm3": 2.95}, "thermal_conductivity": {"method": "Calculated by the harmonic theory of Allen and Feldman, in r²SCAN+rVV10 without spin, by our plane-wave PAW DFT code. That relaxed the cell's atoms again at its volume, to 0.003 eV/Å, and found its force constants by perturbation theory, at 500 eV and Γ. They were interpolated to 4×4×4 wavevectors, with the long-ranged forces of the Born charges. A mode's diffusivity sums its couplings to the others by the heat flux, and we gave that sum's delta function a Gaussian's standard deviation of 1.7 meV, which is four spacings of the lower half of the modes. The modes have Bose–Einstein statistics, and the structure is frozen at every temperature. Anharmonicity, the long free paths of sound waves, any electrons' heat and a film's interfaces are left out.", "known_error": "It usually reads low, and it failed its check on films. For about 55 bulk oxide glasses at room temperature, it gave a median 0.8 of the measured value, and 0.65 to 1.1 for eight in ten. About a quarter of those were measured as diffusivities, which we multiplied by our own heat capacities. For 19 oxide and nitride films the median was 0.8 too, but that range was 0.5 to 1.6, and it predicted the changes between one laboratory's films no better than assuming none. In–Zn and In–Ga–Zn oxides read 0.45 to 0.75, and no oxide of Hf or Zr could be checked. Other temperatures are nearly unchecked, and the cold values can be much lower still, as Si₃N₄'s was at 100 K.", "cautions": ["Some of these results are doubtful; see the notes after them."], "at_300_k_w_per_m_k": 1.24, "along_x_y_and_z_at_300_k_w_per_m_k": [1.27, 1.16, 1.3], "by_temperature_w_per_m_k": {"100 K": 0.498, "150 K": 0.774, "200 K": 0.978, "250 K": 1.13, "300 K": 1.24, "400 K": 1.39, "500 K": 1.47, "600 K": 1.53}, "notes_on_the_results": {"cautions": ["In this cell, halving or doubling the Gaussian changes the value at 100 K by 10%."]}}, "dielectric_response": {"method": "Perturbation theory in r²SCAN+rVV10 by our DFT code, on a shifted 2×2×2 mesh, with the ions' part from the harmonic modes at Γ. One soft mode can dominate that part in a cell.", "known_error": "These weren't themselves checked against measurements. In 356 oxide cells both constants were a median 2% above those of a method in VASP, whose static constant erred by about 25% against measured oxides. That one was 1.6 to 1.8 times too high for five of nine films with much La or Zr, and only 0.4 to 0.6 of the four highest measured constants, those of Nb₂O₅, SrTa₂O₆, LaLuO₃ and a bismuth borate.", "electronic_dielectric_constant": 3.13, "static_dielectric_constant": 9.1, "mean_born_charges_e": {"Al": 2.79, "B": 2.23, "N": -2.19, "O": -1.89, "Si": 3.14}}, "run_times": ["r²SCAN+rVV10 relaxation, perturbation theory with a field and Allen–Feldman sums in our DFT code (98 atoms): 319 s on 16 vCPUs (AMD EPYC)."]}